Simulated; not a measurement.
{"subject": "A step of wet etching: the Si–O bond of SiF₃–OSiH₃, attacked in water by F⁻, with 1 further water molecule", "context": "The cluster is a free molecule that stands for one site of SiO₂, with no lattice to hold it. The etchant is met in ammonium fluoride and buffered HF. Clusters and etchants are crossed systematically, so this needn't be a workable etch, and one step's rate isn't a film's etch rate.", "cluster_smiles": "F[Si:1](F)(F)[O:2][SiH3]", "etchant_smiles": "[F-:3]", "numbered_atoms": "1 is the centre, 2 leaves it, and 3 or an atom like it attacks. Protons on N, O, S and halogens are free to move, so the names are of the starting forms.", "total_charge": -1, "method": {"search": "A learned potential (OrbMol-v2), with a correction for the solvent that we fitted to DFT, searched at random for the complexes, intermediates and saddles, with protons passing directly or by way of the other molecules. It kept only paths on which the named etchant breaks the named bond, though a water may bind the centre too, and which leave the cluster's other bonds whole. So an attack by another of the molecules, on another bond or on a capping group may be faster. Most of that search ran on a quicker network that we taught to copy the potential, which then refined the lowest. All structures are closed shells, so no path by way of radicals, or of the solid's own electrons and holes, was searched.", "structures_and_vibrations": "B3LYP-D4 in PySCF, in a C-PCM continuum of water with SMD's radii (but at least 2 Å for metals), then converged the lowest candidates, followed each saddle downhill to both its ends by relaxations in short steps, and gave the vibrations, by differences of its forces. Its basis is def2-SVP on H to F, and def2-TZVP on heavier atoms without the main groups' f functions, with diffuse functions on N, chalcogens and halogens. Every structure, vibration and energy here is from DFT or beyond. ", "energies": "Final energies are single points by PySCF, in the def2-TZVPD basis with density fitting, in SMD's continuum of water at 25 °C, with SMD18's radii for Br and I and at least 2 Å for each metal. Elements past Kr have def2's scalar-relativistic core potentials, and there is no other relativity, no spin–orbit coupling and no counterpoise correction. The second continuum is C-PCM, with 1.2 times the van der Waals radii (1.32 Å for H, and at least 2.4 Å for metals) and no surface tensions. The values in a vacuum are on the same structures. There most ions with two or more negative charges don't bind their last electrons, which only the basis holds in. CCSD(T) is a composite estimate of its basis limit in a vacuum, with ωB97M-V's solvation energy added: Hartree–Fock in quadruple zeta, MP2's correlation extrapolated from triple and quadruple zeta (both by PySCF), and Psi4's DLPNO-CCSD(T) less its local MP2 in triple zeta, with its normal cut-offs, but for a tight one on pairs and looser ones on triples. The bases are jun-cc-pV(n+d)Z for H, B to F and Al to Cl, cc-pwCVnZ for the d block, and aug-cc-pwCVnZ less its highest diffuse shell for the heavier p block, with core potentials from Cu on. The d block's outer cores and the heavier p block's d shells are correlated, and other cores are frozen. On 14 small reactions of ours, the local approximation was 0.014 eV (0.6% of their mean size) from canonical CCSD(T) on average, and at most 0.04 eV (3%), and bound every complex a little too weakly.", "charges_and_bond_orders": "Charges, Wiberg's bond orders (both in intrinsic atomic orbitals) and frontier levels are ωB97M-V's in SMD. Atoms are numbered by their lines in that point's own structure, and angles are in degrees.", "free_energies": "A free energy adds to each method's energy the zero-point and thermal terms of a rigid rotor and harmonic oscillator, with Grimme's free-rotor entropy for soft modes, at 1 mol/L. Each state is the lowest arrangement that was found for it, with no symmetry number or entropy of conformers, so values are for one bond. Changes of conformer and of hydrogen bonds, the moves of protons away from an intermediate's centre or within the reactants' and products' complexes, and a metal's uptake of water are all taken to be fast.", "barriers_and_rates": "The barrier is the largest rise in free energy along the path, from the separate reactants, their complex, or any intermediate that is reached before that rise's top. B3LYP-D4, with estimated thermal terms, judges which minima off the path are so reached. But where such a minimum seemed deep enough to raise the barrier, and its way in lay within about 30 kJ/mol of that top, ωB97M-V at 25 °C settles it for all methods. Every method's barrier is along the path that is lowest by ωB97M-V, which needn't be its own lowest. Rates are Eyring's, with no tunnelling or recrossing. The continuum is that of pure water at 25 °C at every temperature, which is a rough stand-in for a hot or concentrated bath, and its own entropy is counted in the energy. Bringing molecules together costs a gas's entropy here, so a barrier from the separate reactants probably grows too fast with temperature, by roughly 15 kJ/mol in 100 K, and these rates give no reliable activation energy."}, "known_errors": "These calculations missed their check against measurements, in every method. On 31 measured rates of molecules in water, ωB97M-V's barriers are 13 kJ/mol (17%) off on average, which is over a hundredfold in rate. It orders 49 of 53 clearly different pairs of molecules' rates rightly, but its differences are about as far off as the measured ones are large. Against 19 etch rates of Si, Ge and their compounds, each taken as one site's barrier, it's 27 kJ/mol (30%) off, and orders only 16 of 21 clear pairs rightly, so it doesn't predict selectivities. Its 22 activation energies are 30 kJ/mol (51%) too low on average. No molecule tested an oxidation, fluoride's attack on Si, or any bond of Si or Ge but Si–O, and nothing tested HfO₂, ZrO₂, a low-k film or any III–V compound but AlN. For Si–O bonds, ωB97M-V's barriers are 13 kJ/mol (19%) too high on average for four methylsiloxanes with H₃O⁺ and OH⁻, but 30 (30%) too low against six etch rates of silica. The continuum alone hydrates a small ion too weakly, so with few waters the separate reactants lie too high, by tens of kJ/mol where there are none, and the levels above them are too low. The barrier can still be much higher, with so little water to carry a proton or hydrate the group that leaves. In our own tests, three new searches in place of the one, with an earlier and less thorough way of following them up, moved 102 barriers by 4 kJ/mol (6%) on average, 13 of them by over 10, and by at most 26. Converging and vibrating the structures again in a triple-zeta basis on every atom moved 21 smaller cases' barriers by 1.2 kJ/mol (1.4%) on average, and by at most 4. The forces leave out the grid's response. Adding it, on a finer grid, moved 34 structures' free energies by 0.3 kJ/mol on average (0.4% of a typical barrier), and by at most 3.", "separate_reactants": {"about": "The zero of every level is the cluster alone at 1 mol/L, and the etchant together with its waters at 1 mol/L, each in the continuum.", "cluster": {"centre": "Si2", "centre's_charge": 2.16, "centre's_neighbours": [{"atoms": "Si2–O5", "group": "O(Si), which leaves", "length_ang": 1.569, "bond_order": 0.81, "charge": -1.02, "hydrogen_bonds_accepted": 0}, {"atoms": "Si2–F1", "group": "F", "length_ang": 1.585, "bond_order": 0.66, "charge": -0.57, "hydrogen_bonds_accepted": 0, "angle_from_the_leaving_atom": 112}, {"atoms": "Si2–F3", "group": "F", "length_ang": 1.586, "bond_order": 0.66, "charge": -0.57, "hydrogen_bonds_accepted": 0, "angle_from_the_leaving_atom": 112}, {"atoms": "Si2–F4", "group": "F", "length_ang": 1.586, "bond_order": 0.66, "charge": -0.57, "hydrogen_bonds_accepted": 0, "angle_from_the_leaving_atom": 112}], "highest_filled_eV": -11.712, "lowest_empty_eV": 0.612}, "etchant_with_its_waters": {"molecules": "F⁻ + H₂O", "highest_filled_eV": -10.599}}, "mechanism": "associative: the centre takes a new group, and the bond breaks afterwards", "lowest_path_found": [{"point": "the reactants' complex", "molecules": "Si₂H₃OF₃ + F⁻ + H₂O", "free_energy_at_25_C_kJ_per_mol": {"ωB97M-V": 25.8, "PBE0-D3(BJ)": 27.7, "r²SCAN-D4": 22.5, "LC-ωPBE-D3(BJ)": 28.9, "CCSD(T)": 27.3, "ωB97M-V in C-PCM": 29.2}, "energy_without_thermal_terms_by_ωB97M-V_kJ_per_mol": -10.4, "centre": "Si2", "centre's_charge": 2.14, "centre's_neighbours": [{"atoms": "Si2–O5", "group": "O(Si), which leaves", "length_ang": 1.578, "bond_order": 0.79, "charge": -1.02, "hydrogen_bonds_accepted": 0}, {"atoms": "Si2–F1", "group": "F", "length_ang": 1.584, "bond_order": 0.66, "charge": -0.57, "hydrogen_bonds_accepted": 0, "angle_from_the_leaving_atom": 110}, {"atoms": "Si2–F3", "group": "F", "length_ang": 1.583, "bond_order": 0.66, "charge": -0.56, "hydrogen_bonds_accepted": 0, "angle_from_the_leaving_atom": 110}, {"atoms": "Si2–F4", "group": "F", "length_ang": 1.584, "bond_order": 0.66, "charge": -0.57, "hydrogen_bonds_accepted": 0, "angle_from_the_leaving_atom": 111}], "imaginary_modes_counted_as_real_per_cm": ["15i"]}, {"point": "held point 1", "what": "No lower saddle was found for this part, in which Si2–O8 forms and H13 moves from O8 to F7. In its place this is the structure relaxed with Si2–O8 held apart, from which DFT falls to the bonded side when it's let go.", "force_left_on_that_bond_eV_per_ang": 0.1, "free_energy_at_25_C_kJ_per_mol": {"ωB97M-V": 26.6, "PBE0-D3(BJ)": 29.5, "r²SCAN-D4": 24.9, "LC-ωPBE-D3(BJ)": 30.4, "CCSD(T)": 29.2, "ωB97M-V in C-PCM": 24.9}, "energy_without_thermal_terms_by_ωB97M-V_kJ_per_mol": -16.1, "centre": "Si2", "centre's_charge": 2.14, "centre's_neighbours": [{"atoms": "Si2–O5", "group": "O(Si), which leaves", "length_ang": 1.575, "bond_order": 0.81, "charge": -1.02, "hydrogen_bonds_accepted": 0}, {"atoms": "Si2–F1", "group": "F", "length_ang": 1.586, "bond_order": 0.66, "charge": -0.57, "hydrogen_bonds_accepted": 0, "angle_from_the_leaving_atom": 114}, {"atoms": "Si2–F3", "group": "F", "length_ang": 1.588, "bond_order": 0.66, "charge": -0.57, "hydrogen_bonds_accepted": 0, "angle_from_the_leaving_atom": 110}, {"atoms": "Si2–F4", "group": "F", "length_ang": 1.585, "bond_order": 0.66, "charge": -0.57, "hydrogen_bonds_accepted": 0, "angle_from_the_leaving_atom": 114}, {"atoms": "Si2–O8", "group": "OH₂", "length_ang": 3.367, "bond_order": 0, "charge": -0.87, "hydrogen_bonds_accepted": 0, "angle_from_the_leaving_atom": 72}]}, {"point": "intermediate 1", "what": "an adduct", "molecules": "Si₂H₄O₂F₃⁻ + HF", "free_energy_at_25_C_kJ_per_mol": {"ωB97M-V": -50.4, "PBE0-D3(BJ)": -46.9, "r²SCAN-D4": -52.8, "LC-ωPBE-D3(BJ)": -46.9, "CCSD(T)": -46.8, "ωB97M-V in C-PCM": -55.5}, "energy_without_thermal_terms_by_ωB97M-V_kJ_per_mol": -101.8, "centre": "Si2", "centre's_charge": 2.01, "centre's_neighbours": [{"atoms": "Si2–O5", "group": "O(Si), which leaves", "length_ang": 1.656, "bond_order": 0.68, "charge": -1.03, "hydrogen_bonds_accepted": 0}, {"atoms": "Si2–F1", "group": "F", "length_ang": 1.641, "bond_order": 0.59, "charge": -0.6, "hydrogen_bonds_accepted": 0, "angle_from_the_leaving_atom": 118}, {"atoms": "Si2–F3", "group": "F", "length_ang": 1.699, "bond_order": 0.51, "charge": -0.65, "hydrogen_bonds_accepted": 0, "angle_from_the_leaving_atom": 92}, {"atoms": "Si2–F4", "group": "F", "length_ang": 1.703, "bond_order": 0.5, "charge": -0.64, "hydrogen_bonds_accepted": 0, "angle_from_the_leaving_atom": 92}, {"atoms": "Si2–O8", "group": "OH", "length_ang": 1.69, "bond_order": 0.65, "charge": -0.84, "hydrogen_bonds_accepted": 1, "angle_from_the_leaving_atom": 122}]}, {"point": "saddle 1", "what": "Between the two ends of its descents, Si2–F7 forms and H13 moves from F7 to O8.", "unstable_mode_per_cm": "351i", "that_mode_mostly_changes": ["F7–H13", "O8–H13"], "free_energy_at_25_C_kJ_per_mol": {"ωB97M-V": 14.5, "PBE0-D3(BJ)": 21.6, "r²SCAN-D4": 7.6, "LC-ωPBE-D3(BJ)": 19.7, "CCSD(T)": 26.7, "ωB97M-V in C-PCM": 13.3}, "energy_without_thermal_terms_by_ωB97M-V_kJ_per_mol": -36.6, "centre": "Si2", "centre's_charge": 2.0, "centre's_neighbours": [{"atoms": "Si2–O5", "group": "O(Si), which leaves", "length_ang": 1.654, "bond_order": 0.66, "charge": -1.04, "hydrogen_bonds_accepted": 0}, {"atoms": "Si2–F1", "group": "F", "length_ang": 1.665, "bond_order": 0.55, "charge": -0.63, "hydrogen_bonds_accepted": 0, "angle_from_the_leaving_atom": 97}, {"atoms": "Si2–F3", "group": "F", "length_ang": 1.653, "bond_order": 0.58, "charge": -0.61, "hydrogen_bonds_accepted": 0, "angle_from_the_leaving_atom": 105}, {"atoms": "Si2–F4", "group": "F", "length_ang": 1.666, "bond_order": 0.54, "charge": -0.62, "hydrogen_bonds_accepted": 0, "angle_from_the_leaving_atom": 99}, {"atoms": "Si2–F7", "group": "F", "length_ang": 2.36, "bond_order": 0.17, "charge": -0.69, "hydrogen_bonds_accepted": 1, "angle_from_the_leaving_atom": 166}, {"atoms": "Si2–O8", "group": "OH₂", "length_ang": 1.85, "bond_order": 0.44, "charge": -0.74, "hydrogen_bonds_accepted": 0, "angle_from_the_leaving_atom": 101}], "other_changing_bonds": [{"atoms": "F7–H13", "length_ang": 1.299, "bond_order": 0.27}, {"atoms": "O8–H13", "length_ang": 1.098, "bond_order": 0.54}]}, {"point": "intermediate 2", "what": "an adduct", "molecules": "Si₂H₅O₂F₄⁻", "free_energy_at_25_C_kJ_per_mol": {"ωB97M-V": -62.2, "PBE0-D3(BJ)": -47.6, "r²SCAN-D4": -62.2, "LC-ωPBE-D3(BJ)": -52.1, "CCSD(T)": -54.0, "ωB97M-V in C-PCM": -59.6}, "energy_without_thermal_terms_by_ωB97M-V_kJ_per_mol": -119.3, "centre": "Si2", "centre's_charge": 1.98, "centre's_neighbours": [{"atoms": "Si2–O5", "group": "O(Si), which leaves", "length_ang": 1.696, "bond_order": 0.61, "charge": -1.04, "hydrogen_bonds_accepted": 0}, {"atoms": "Si2–F1", "group": "F", "length_ang": 1.695, "bond_order": 0.51, "charge": -0.64, "hydrogen_bonds_accepted": 0, "angle_from_the_leaving_atom": 95}, {"atoms": "Si2–F3", "group": "F", "length_ang": 1.689, "bond_order": 0.52, "charge": -0.65, "hydrogen_bonds_accepted": 0, "angle_from_the_leaving_atom": 98}, {"atoms": "Si2–F4", "group": "F", "length_ang": 1.688, "bond_order": 0.52, "charge": -0.65, "hydrogen_bonds_accepted": 0, "angle_from_the_leaving_atom": 95}, {"atoms": "Si2–F7", "group": "F", "length_ang": 1.688, "bond_order": 0.52, "charge": -0.65, "hydrogen_bonds_accepted": 0, "angle_from_the_leaving_atom": 98}, {"atoms": "Si2–O8", "group": "OH₂", "length_ang": 2.082, "bond_order": 0.29, "charge": -0.68, "hydrogen_bonds_accepted": 0, "angle_from_the_leaving_atom": 180}]}, {"point": "saddle 2", "what": "Between the two ends of its descents, H12 moves from O8 to O5.", "unstable_mode_per_cm": "1196i", "that_mode_mostly_changes": ["O8–H12", "O5–H12"], "free_energy_at_25_C_kJ_per_mol": {"ωB97M-V": -0.5, "PBE0-D3(BJ)": 5.4, "r²SCAN-D4": -9.4, "LC-ωPBE-D3(BJ)": 4.4, "CCSD(T)": 10.4, "ωB97M-V in C-PCM": -1.7}, "energy_without_thermal_terms_by_ωB97M-V_kJ_per_mol": -50.6, "centre": "Si2", "centre's_charge": 2.0, "centre's_neighbours": [{"atoms": "Si2–O5", "group": "OH(Si), which leaves", "length_ang": 1.931, "bond_order": 0.36, "charge": -0.93, "hydrogen_bonds_accepted": 0}, {"atoms": "Si2–F1", "group": "F", "length_ang": 1.665, "bond_order": 0.55, "charge": -0.63, "hydrogen_bonds_accepted": 0, "angle_from_the_leaving_atom": 169}, {"atoms": "Si2–F3", "group": "F", "length_ang": 1.686, "bond_order": 0.52, "charge": -0.65, "hydrogen_bonds_accepted": 0, "angle_from_the_leaving_atom": 88}, {"atoms": "Si2–F4", "group": "F", "length_ang": 1.666, "bond_order": 0.55, "charge": -0.63, "hydrogen_bonds_accepted": 0, "angle_from_the_leaving_atom": 93}, {"atoms": "Si2–F7", "group": "F", "length_ang": 1.685, "bond_order": 0.51, "charge": -0.64, "hydrogen_bonds_accepted": 0, "angle_from_the_leaving_atom": 88}, {"atoms": "Si2–O8", "group": "OH", "length_ang": 1.849, "bond_order": 0.44, "charge": -0.83, "hydrogen_bonds_accepted": 1, "angle_from_the_leaving_atom": 73}], "other_changing_bonds": [{"atoms": "O5–H12", "length_ang": 1.18, "bond_order": 0.44}, {"atoms": "O8–H12", "length_ang": 1.266, "bond_order": 0.36}]}, {"point": "intermediate 3", "what": "an adduct", "molecules": "Si₂H₅O₂F₄⁻", "free_energy_at_25_C_kJ_per_mol": {"ωB97M-V": -39.6, "PBE0-D3(BJ)": -24.1, "r²SCAN-D4": -37.3, "LC-ωPBE-D3(BJ)": -30.0, "CCSD(T)": -29.9, "ωB97M-V in C-PCM": -35.9}, "energy_without_thermal_terms_by_ωB97M-V_kJ_per_mol": -93.1, "centre": "Si2", "centre's_charge": 1.98, "centre's_neighbours": [{"atoms": "Si2–O5", "group": "OH(Si), which leaves", "length_ang": 2.061, "bond_order": 0.29, "charge": -0.81, "hydrogen_bonds_accepted": 0}, {"atoms": "Si2–F1", "group": "F", "length_ang": 1.691, "bond_order": 0.51, "charge": -0.65, "hydrogen_bonds_accepted": 0, "angle_from_the_leaving_atom": 82}, {"atoms": "Si2–F3", "group": "F", "length_ang": 1.695, "bond_order": 0.51, "charge": -0.65, "hydrogen_bonds_accepted": 0, "angle_from_the_leaving_atom": 86}, {"atoms": "Si2–F4", "group": "F", "length_ang": 1.701, "bond_order": 0.49, "charge": -0.63, "hydrogen_bonds_accepted": 0, "angle_from_the_leaving_atom": 80}, {"atoms": "Si2–F7", "group": "F", "length_ang": 1.684, "bond_order": 0.52, "charge": -0.65, "hydrogen_bonds_accepted": 0, "angle_from_the_leaving_atom": 86}, {"atoms": "Si2–O8", "group": "OH", "length_ang": 1.7, "bond_order": 0.65, "charge": -0.95, "hydrogen_bonds_accepted": 0, "angle_from_the_leaving_atom": 178}], "imaginary_modes_counted_as_real_per_cm": ["11i"]}, {"point": "saddle 3", "what": "Between the two ends of its descents, Si2–O5 breaks.", "unstable_mode_per_cm": "44i", "that_mode_mostly_changes": ["Si2–O5"], "free_energy_at_25_C_kJ_per_mol": {"ωB97M-V": -36.9, "PBE0-D3(BJ)": -22.9, "r²SCAN-D4": -35.9, "LC-ωPBE-D3(BJ)": -25.9, "CCSD(T)": -29.1, "ωB97M-V in C-PCM": -34.6}, "energy_without_thermal_terms_by_ωB97M-V_kJ_per_mol": -90.6, "centre": "Si2", "centre's_charge": 2.01, "centre's_neighbours": [{"atoms": "Si2–O5", "group": "OH(Si), which leaves", "length_ang": 2.508, "bond_order": 0.13, "charge": -0.86, "hydrogen_bonds_accepted": 0}, {"atoms": "Si2–F1", "group": "F", "length_ang": 1.672, "bond_order": 0.54, "charge": -0.63, "hydrogen_bonds_accepted": 0, "angle_from_the_leaving_atom": 77}, {"atoms": "Si2–F3", "group": "F", "length_ang": 1.684, "bond_order": 0.53, "charge": -0.64, "hydrogen_bonds_accepted": 0, "angle_from_the_leaving_atom": 83}, {"atoms": "Si2–F4", "group": "F", "length_ang": 1.676, "bond_order": 0.53, "charge": -0.62, "hydrogen_bonds_accepted": 0, "angle_from_the_leaving_atom": 76}, {"atoms": "Si2–F7", "group": "F", "length_ang": 1.674, "bond_order": 0.53, "charge": -0.64, "hydrogen_bonds_accepted": 0, "angle_from_the_leaving_atom": 83}, {"atoms": "Si2–O8", "group": "OH", "length_ang": 1.674, "bond_order": 0.68, "charge": -0.94, "hydrogen_bonds_accepted": 0, "angle_from_the_leaving_atom": 179}]}, {"point": "the products' complex", "molecules": "SiHOF₄⁻ + SiH₄O", "free_energy_at_25_C_kJ_per_mol": {"ωB97M-V": -65.7, "PBE0-D3(BJ)": -59.9, "r²SCAN-D4": -68.7, "LC-ωPBE-D3(BJ)": -58.4, "CCSD(T)": -63.9, "ωB97M-V in C-PCM": -67.3}, "energy_without_thermal_terms_by_ωB97M-V_kJ_per_mol": -119.4, "centre": "Si2", "centre's_charge": 2.06, "centre's_neighbours": [{"atoms": "Si2–O5", "group": "OH(Si), which leaves", "length_ang": 3.884, "bond_order": 0, "charge": -0.94, "hydrogen_bonds_accepted": 0}, {"atoms": "Si2–F1", "group": "F", "length_ang": 1.695, "bond_order": 0.52, "charge": -0.65, "hydrogen_bonds_accepted": 0}, {"atoms": "Si2–F3", "group": "F", "length_ang": 1.685, "bond_order": 0.52, "charge": -0.64, "hydrogen_bonds_accepted": 0}, {"atoms": "Si2–F4", "group": "F", "length_ang": 1.637, "bond_order": 0.59, "charge": -0.61, "hydrogen_bonds_accepted": 0}, {"atoms": "Si2–F7", "group": "F", "length_ang": 1.637, "bond_order": 0.59, "charge": -0.61, "hydrogen_bonds_accepted": 0}, {"atoms": "Si2–O8", "group": "OH", "length_ang": 1.669, "bond_order": 0.69, "charge": -0.88, "hydrogen_bonds_accepted": 1}]}], "barrier": {"at_25_C_kJ_per_mol": {"ωB97M-V": 74.7, "PBE0-D3(BJ)": 73.2, "r²SCAN-D4": 67.0, "LC-ωPBE-D3(BJ)": 72.7, "CCSD(T)": 84.4, "ωB97M-V in C-PCM": 73.5}, "range_over_the_methods_kJ_per_mol": 17.4, "that_range_as_percent_of_ωB97M-V's_barrier": 23, "by_ωB97M-V_it_runs": "from intermediate 4, a side well that is reached more easily than that top, to saddle 2", "its_parts_by_ωB97M-V_kJ_per_mol": {"energy_in_a_vacuum": 103.8, "the_continuum": -31.3, "zero_point_energy": -6.2, "thermal_enthalpy": -5.7, "minus_T_times_entropy": 14.2}, "the_same_rise_by_the_structures'_B3LYP-D4_kJ_per_mol": 81.8}, "rates": [{"celsius": 25, "barrier_by_ωB97M-V_kJ_per_mol": 74.7, "log10_of_the_rate_per_second_with_1_mol_per_L_of_etchant": {"ωB97M-V": -0.3, "PBE0-D3(BJ)": 0.0, "r²SCAN-D4": 1.0, "LC-ωPBE-D3(BJ)": 0.1, "CCSD(T)": -2.0, "ωB97M-V in C-PCM": -0.1}}, {"celsius": 80, "barrier_by_ωB97M-V_kJ_per_mol": 76.9, "log10_of_the_rate_per_second_with_1_mol_per_L_of_etchant": {"ωB97M-V": 1.5, "PBE0-D3(BJ)": 1.7, "r²SCAN-D4": 2.6, "LC-ωPBE-D3(BJ)": 1.8, "CCSD(T)": 0.1, "ωB97M-V in C-PCM": 1.7}}], "another_path": {"mechanism": "associative: the centre takes a new group, and the bond breaks afterwards", "points": ["the reactants' complex", {"point": "held point 2", "what": "No lower saddle was found for this part, in which Si2–F7 forms. In its place this is the structure relaxed with Si2–F7 held apart, from which DFT falls to the bonded side when it's let go.", "force_left_on_that_bond_eV_per_ang": 0.07, "free_energy_at_25_C_kJ_per_mol": {"ωB97M-V": 27.7, "PBE0-D3(BJ)": 30.9, "r²SCAN-D4": 24.7, "LC-ωPBE-D3(BJ)": 31.5, "CCSD(T)": 30.0, "ωB97M-V in C-PCM": 30.2}, "energy_without_thermal_terms_by_ωB97M-V_kJ_per_mol": -15.5, "centre": "Si2", "centre's_charge": 2.14, "centre's_neighbours": [{"atoms": "Si2–O5", "group": "O(Si), which leaves", "length_ang": 1.57, "bond_order": 0.81, "charge": -1.02, "hydrogen_bonds_accepted": 0}, {"atoms": "Si2–F1", "group": "F", "length_ang": 1.584, "bond_order": 0.66, "charge": -0.57, "hydrogen_bonds_accepted": 0, "angle_from_the_leaving_atom": 114}, {"atoms": "Si2–F3", "group": "F", "length_ang": 1.585, "bond_order": 0.66, "charge": -0.57, "hydrogen_bonds_accepted": 0, "angle_from_the_leaving_atom": 114}, {"atoms": "Si2–F4", "group": "F", "length_ang": 1.593, "bond_order": 0.65, "charge": -0.58, "hydrogen_bonds_accepted": 0, "angle_from_the_leaving_atom": 110}, {"atoms": "Si2–F7", "group": "F", "length_ang": 3.278, "bond_order": 0.04, "charge": -0.83, "hydrogen_bonds_accepted": 1, "angle_from_the_leaving_atom": 78}]}, {"point": "intermediate 4", "what": "an adduct", "molecules": "Si₂H₃OF₄⁻ + H₂O", "free_energy_at_25_C_kJ_per_mol": {"ωB97M-V": -75.2, "PBE0-D3(BJ)": -67.8, "r²SCAN-D4": -76.4, "LC-ωPBE-D3(BJ)": -68.3, "CCSD(T)": -74.0, "ωB97M-V in C-PCM": -75.1}, "energy_without_thermal_terms_by_ωB97M-V_kJ_per_mol": -123.2, "centre": "Si2", "centre's_charge": 2.05, "centre's_neighbours": [{"atoms": "Si2–O5", "group": "O(Si), which leaves", "length_ang": 1.663, "bond_order": 0.67, "charge": -1.02, "hydrogen_bonds_accepted": 1}, {"atoms": "Si2–F1", "group": "F", "length_ang": 1.702, "bond_order": 0.51, "charge": -0.64, "hydrogen_bonds_accepted": 0, "angle_from_the_leaving_atom": 91}, {"atoms": "Si2–F3", "group": "F", "length_ang": 1.637, "bond_order": 0.6, "charge": -0.6, "hydrogen_bonds_accepted": 0, "angle_from_the_leaving_atom": 121}, {"atoms": "Si2–F4", "group": "F", "length_ang": 1.684, "bond_order": 0.53, "charge": -0.64, "hydrogen_bonds_accepted": 0, "angle_from_the_leaving_atom": 91}, {"atoms": "Si2–F7", "group": "F", "length_ang": 1.637, "bond_order": 0.6, "charge": -0.6, "hydrogen_bonds_accepted": 0, "angle_from_the_leaving_atom": 121}]}, {"point": "saddle 4", "what": "Between the two ends of its descents, Si2–O8 forms.", "unstable_mode_per_cm": "91i", "that_mode_mostly_changes": ["Si2–O8"], "free_energy_at_25_C_kJ_per_mol": {"ωB97M-V": -58.4, "PBE0-D3(BJ)": -47.6, "r²SCAN-D4": -58.9, "LC-ωPBE-D3(BJ)": -49.6, "CCSD(T)": -54.4, "ωB97M-V in C-PCM": -57.7}, "energy_without_thermal_terms_by_ωB97M-V_kJ_per_mol": -104.8, "centre": "Si2", "centre's_charge": 2.03, "centre's_neighbours": [{"atoms": "Si2–O5", "group": "O(Si), which leaves", "length_ang": 1.652, "bond_order": 0.67, "charge": -1.04, "hydrogen_bonds_accepted": 0}, {"atoms": "Si2–F1", "group": "F", "length_ang": 1.689, "bond_order": 0.53, "charge": -0.64, "hydrogen_bonds_accepted": 0, "angle_from_the_leaving_atom": 98}, {"atoms": "Si2–F3", "group": "F", "length_ang": 1.662, "bond_order": 0.56, "charge": -0.62, "hydrogen_bonds_accepted": 0, "angle_from_the_leaving_atom": 107}, {"atoms": "Si2–F4", "group": "F", "length_ang": 1.678, "bond_order": 0.54, "charge": -0.64, "hydrogen_bonds_accepted": 0, "angle_from_the_leaving_atom": 97}, {"atoms": "Si2–F7", "group": "F", "length_ang": 1.659, "bond_order": 0.57, "charge": -0.62, "hydrogen_bonds_accepted": 0, "angle_from_the_leaving_atom": 107}, {"atoms": "Si2–O8", "group": "OH₂", "length_ang": 2.963, "bond_order": 0.06, "charge": -0.79, "hydrogen_bonds_accepted": 0, "angle_from_the_leaving_atom": 177}]}, "intermediate 2", "saddle 2", "intermediate 3", "saddle 3", "the products' complex"], "barrier_at_25_C_kJ_per_mol": {"ωB97M-V": 78.1, "PBE0-D3(BJ)": 77.7, "r²SCAN-D4": 77.5, "LC-ωPBE-D3(BJ)": 78.4, "CCSD(T)": 84.4, "ωB97M-V in C-PCM": 85.7}}, "net_reaction": {"about": "That bond's reaction with the neutral reagent, between separate molecules in the continuum with no explicit water, each at 1 mol/L but for water, which is pure. Against eight measured equilibria, ωB97M-V's net reactions are 28 kJ/mol (109%) too favourable for the four in which HF replaces a borate's OH, and 6 (47%) off on average for the rest. Against the NBS tables (Wagman et al., J. Phys. Chem. Ref. Data 11, Suppl. 2, 1982), ωB97M-V in SMD hydrates a lone HF 14 kJ/mol (43%) too weakly, and a water 4 kJ/mol (16%) too strongly, which by itself makes the side with HF too high.", "smiles": "F + F[Si](F)(F)O[SiH3] >> F[Si](F)(F)F + O[SiH3]", "free_energy_at_25_C_kJ_per_mol": {"ωB97M-V": -10.3, "PBE0-D3(BJ)": -9.0, "r²SCAN-D4": -14.7, "LC-ωPBE-D3(BJ)": -5.9, "CCSD(T)": -10.4, "ωB97M-V in C-PCM": -7.1}, "energy_without_thermal_terms_by_ωB97M-V_kJ_per_mol": -5.2}, "other_saddles_or_held_points": {"about": "These are the structures' own B3LYP-D4 energies, with no thermal terms, above the reactants' complex. None is on the paths above.", "list": [{"between": ["intermediate 3", "intermediate 1"], "is_a_saddle": true, "energy_kJ_per_mol": 7.2, "changing_bonds_ang": ["Si–F 2.21", "O–H 1.13", "F–H 1.24"]}]}, "starts_in_the_search": 12386, "series": ["Si–OSiH₃, with OH or F on the centre, in which what changes is the number of F groups on the centre", "Si–OSiH₃, with F or OSiH₃ on the centre, in which what changes is the number of OSiH₃ groups on the centre", "SiF₃ bound to another Si through O, in which what changes is the group that leaves", "Si–OSiH₃, with F or CH₃ on the centre, in which what changes is the number of CH₃ groups on the centre", "SiF₃ bound to SiH₃ through a bridge, in which what changes is the bridge", "SiF₃–OSiH₃ with each etchant"], "structures_ang": {"the separate cluster": ["F -0.840 -1.371 2.127", "Si -1.008 -0.107 1.184", "F -0.867 1.173 2.108", "F -2.503 -0.129 0.655", "O 0.038 -0.112 0.014", "Si 1.081 0.096 -1.262", "H 1.416 1.532 -1.351", "H 0.395 -0.367 -2.486", "H 2.287 -0.714 -0.989"], "the reactants' complex": ["F -1.195 -0.268 1.793", "Si -0.285 -0.064 0.514", "F 0.618 -1.352 0.330", "F -1.221 0.091 -0.754", "O 0.628 1.211 0.693", "Si 1.364 2.692 0.590", "F -2.181 -2.742 0.127", "O -0.940 -3.151 -1.994", "H 0.975 3.322 -0.691", "H 0.911 3.510 1.735", "H 2.825 2.474 0.646", "H -1.434 -2.968 -1.111", "H -0.065 -2.754 -1.878"], "held point 1": ["F 0.001 1.223 -2.164", "Si -0.561 -0.192 -1.721", "F -0.805 -1.004 -3.065", "F -1.997 0.043 -1.093", "O 0.414 -0.994 -0.780", "Si 1.381 -1.214 0.559", "F -2.029 0.772 2.350", "O -0.073 1.633 1.065", "H 2.006 -2.543 0.380", "H 2.418 -0.164 0.593", "H 0.546 -1.205 1.776", "H -0.412 2.359 0.522", "H -0.889 1.286 1.579"], "intermediate 1": ["F 1.059 -0.124 2.271", "Si 0.605 0.333 0.762", "F 2.055 1.205 0.610", "F -0.885 -0.458 0.994", "O 1.019 -0.661 -0.496", "Si 0.289 -1.909 -1.287", "F -2.688 2.184 0.431", "O -0.268 1.760 0.524", "H 1.219 -2.344 -2.356", "H 0.033 -3.051 -0.376", "H -0.989 -1.480 -1.906", "H 0.268 2.551 0.357", "H -1.718 1.993 0.473"], "saddle 1": ["F -2.025 0.129 -0.927", "Si -0.582 -0.518 -0.406", "F -0.448 -1.372 -1.815", "F 0.560 -1.500 0.306", "O 0.346 0.833 -0.622", "Si 1.885 1.301 -0.294", "F -1.998 -2.215 0.422", "O -1.202 -0.268 1.319", "H 2.159 1.244 1.164", "H 2.867 0.439 -1.000", "H 2.041 2.699 -0.763", "H -1.859 0.445 1.401", "H -1.745 -1.217 1.214"], "intermediate 2": ["F 0.718 -0.387 -1.211", "Si 0.470 0.136 0.381", "F 0.722 -1.446 0.915", "F 0.521 0.668 1.982", "O -1.224 0.080 0.307", "Si -2.282 -0.325 -0.865", "F 0.663 1.731 -0.138", "O 2.549 0.204 0.473", "H -2.188 0.581 -2.042", "H -3.653 -0.209 -0.303", "H -2.095 -1.721 -1.341", "H 2.912 -0.399 1.143", "H 2.887 1.087 0.699"], "saddle 2": ["F 1.498 2.460 0.342", "Si 0.732 0.982 0.344", "F 0.451 1.062 2.004", "F 2.081 0.034 0.583", "O -0.455 -0.541 0.294", "Si -0.429 -1.928 -0.621", "F 0.880 0.830 -1.328", "O -0.972 1.641 0.056", "H 0.955 -2.452 -0.664", "H -0.912 -1.660 -1.997", "H -1.322 -2.922 0.021", "H -1.161 0.392 0.144", "H -1.347 2.100 0.824"], "intermediate 3": ["F -0.865 1.794 -1.147", "Si -0.930 0.149 -0.760", "F -1.733 0.539 0.680", "F -0.570 -1.380 -0.107", "O 0.799 0.609 0.264", "Si 1.707 -0.456 1.213", "F 0.078 -0.191 -2.067", "O -2.336 -0.270 -1.620", "H 2.820 0.359 1.752", "H 2.232 -1.545 0.367", "H 0.875 -0.975 2.315", "H -3.139 -0.176 -1.091", "H 1.061 1.542 0.200"], "saddle 3": ["F -0.916 1.757 -1.142", "Si -1.072 0.110 -0.896", "F -1.676 0.450 0.639", "F -0.536 -1.362 -0.299", "O 1.124 0.649 0.189", "Si 1.803 -0.412 1.286", "F -0.111 -0.140 -2.245", "O -2.518 -0.273 -1.648", "H 2.966 0.252 1.925", "H 2.252 -1.599 0.530", "H 0.836 -0.802 2.338", "H -3.292 -0.226 -1.071", "H 1.141 1.597 0.394"], "the products' complex": ["F 2.762 -0.884 -1.841", "Si 1.747 0.096 -0.903", "F 0.747 1.082 0.029", "F 2.987 0.382 0.127", "O -1.699 -0.928 0.566", "Si -2.105 0.503 1.281", "F 1.592 1.130 -2.163", "O 0.678 -1.162 -0.664", "H -3.443 0.279 1.883", "H -1.156 0.888 2.356", "H -2.203 1.616 0.303", "H -0.818 -1.002 0.116", "H 0.911 -2.000 -1.091"], "held point 2": ["F 0.937 -1.997 -1.034", "Si 1.012 -0.504 -1.559", "F 0.036 -0.360 -2.800", "F 2.477 -0.357 -2.166", "O 0.789 0.584 -0.449", "Si 0.247 1.639 0.710", "F -2.032 -1.165 -0.540", "O -0.948 -1.459 1.684", "H 0.820 1.238 2.010", "H -1.228 1.624 0.743", "H 0.738 2.981 0.327", "H -1.401 -1.318 0.773", "H -1.446 -0.906 2.302"], "intermediate 4": ["F 1.781 0.627 -1.484", "Si 1.422 0.543 0.177", "F 2.685 -0.480 0.370", "F 1.133 0.484 1.835", "O -0.102 -0.042 -0.138", "Si -0.904 -0.375 -1.554", "F 1.688 2.154 0.290", "O -1.770 -0.625 2.075", "H -2.246 -0.859 -1.156", "H -0.209 -1.432 -2.324", "H -1.049 0.845 -2.383", "H -1.115 -0.394 1.384", "H -1.313 -0.444 2.909"], "saddle 4": ["F 0.619 -0.328 -1.261", "Si 0.256 0.209 0.298", "F 0.823 -1.251 0.854", "F 0.352 0.772 1.877", "O -1.390 0.096 0.209", "Si -2.493 -0.391 -0.906", "F 0.677 1.734 -0.204", "O 3.206 0.323 0.556", "H -2.437 0.460 -2.121", "H -3.836 -0.268 -0.290", "H -2.268 -1.805 -1.299", "H 3.155 -0.525 1.024", "H 3.335 0.975 1.262"]}, "run_times": ["search by a learned potential (OrbMol-v2) plus a model of solvation (13 atoms): 966 s on 16 vCPUs (Intel Xeon).", "convergence of saddles, with the descents to their ends, by B3LYP-D4 in C-PCM water, in PySCF, 8 runs (13 atoms): 148 to 496 s each on 4 vCPUs (AMD EPYC, Intel Xeon).", "relaxation of the lowest candidates by B3LYP-D4 in C-PCM water, in PySCF, 12 runs (2 to 13 atoms): 12 to 393 s each on 4 vCPUs (AMD EPYC, Intel Xeon).", "vibrations by B3LYP-D4 in C-PCM water, in PySCF, 12 runs (13 atoms): 96 to 156 s each on 16 vCPUs (AMD EPYC).", "def2-TZVPD single points in PySCF, in four functionals in SMD water, and in ωB97M-V also in C-PCM and a vacuum, 18 runs (2 to 13 atoms): 11 to 272 s each on 4 vCPUs (AMD EPYC, Intel Xeon).", "search by a learned potential (OrbMol-v2) plus a model of solvation, 5 runs (2 to 9 atoms): 11 to 175 s each on 4 vCPUs (AMD EPYC, Intel Xeon).", "vibrations by B3LYP-D4 in C-PCM water, in PySCF, 5 runs (2 to 9 atoms): 7 to 130 s each on 4 vCPUs (AMD EPYC)."]}